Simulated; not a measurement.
{"formula": "Ba2CuF6", "space_group": "Cmce", "property": "magnetic ground state among collinear orders", "method": {"name": "r²SCAN+U (U = 3 eV on Cu)", "program": "dft", "known_error": "It can choose the wrong order, or give one to a crystal that really has none, and on three antiferromagnets of divalent Cu in our tests, r²SCAN with a U made the strongest coupling 1.3 to 1.9 times the measured one. Its competing phases and elements may have used any of our builds. Put on one zero, their energies agreed within 0.13 meV per atom in nine of ten, but about one magnetic run in fifty ended in another state."}, "notes": ["The moments are spins alone, and a site's is that within a sphere whose radius is about 0.4 of its atom's shortest bond.", "A label such as F1 counts that element's sites, in the structure's order.", "In our tests on five chlorides and bromides, the gap in r²SCAN with a U was up to 1.5 eV too narrow. We have tested no fluoride, whose gap may be several eV too narrow."], "caution": "Some of these results are doubtful; see the notes after them.", "structure": {"cell": {"a": 15.82, "b": 5.823, "c": 5.914}, "sites": [["Ba", "8d", 0.35, 0, 0], ["Cu", "4a", 0, 0, 0], ["F", "8d", 0.1186, 0, 0], ["F", "8e", 0.25, 0.248, 0.25], ["F", "8f", 0, 0.2132, 0.67]], "relaxed_in": "r²SCAN+U (U = 3 eV on Cu)", "starting_structure": "a calculated one from the Alexandria database"}, "values": {"magnetic_order": "ferromagnetic", "kind_of_order_is_decided_in_this_method": false, "net_moment_μB_per_formula_unit": 1.0, "magnetisation_T": 0.086, "site_moments_μB": {"Cu": 0.79, "F1": 0.05, "F3": 0.05}, "list_of_orders": [{"order": "parallel spins", "energy_meV_per_magnetic_atom": 0}, {"order": "spins opposed in none of the Cu–Cu pairs at 4.15 Å and all at 8.43 Å", "energy_meV_per_magnetic_atom": 0.0}, {"order": "spins opposed in 1/4 of the Cu–Cu pairs at 4.15 Å and 1/4 at 8.43 Å", "energy_meV_per_magnetic_atom": 1.1}, {"order": "spins opposed in half of the Cu–Cu pairs at 4.15 Å and half at 8.43 Å", "energy_meV_per_magnetic_atom": 2.2}, {"order": "spins opposed in all of the Cu–Cu pairs at 4.15 Å and none at 8.43 Å", "energy_meV_per_magnetic_atom": 4.5}]}, "ground_state": {"method": "r²SCAN+U", "program": "dft", "energy_above_hull_meV_per_atom": 0}, "notes_on_the_results": {"notes": ["By their coarse meshes of k-points, the list's energies can be several meV off.", "The magnetic order is undecided, since the lowest states are too close to rank with confidence. One of them has opposed spins and no net moment, and the values are for another. The pairs that F bridges at over 140° are Cu–F–Cu at 4.15 Å (154°).", "This is the lowest state found from ten collinear starts. The list's distances and energies, per Cu, are from rougher runs with fewer k-points, on the structure relaxed from parallel spins. With the full k-points, and relaxed only where that promised a gain, the best other state lies within 0.1 meV per Cu of it. In the rougher runs, an opposed order at +2.2 meV per Cu has a gap in r²SCAN+U that is 0.05 eV wider than parallel spins'. The list leaves out further states, from +2.2 up.", "The electrons with a U may settle in several states, and this is the lowest that a search found in this cell."]}}